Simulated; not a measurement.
{"formula": "Ba2(NO3)(OH)3", "space_group": "P-62m", "property": "surface energy and band edges", "of": {"face": "(2 0 -2 1)", "terminations": ["H, with Ba (out of BaO) at 0.51 Å and O at 0.66 Å beneath it as cut", "O (out of BaO), with NO at 0.85 Å beneath it as cut"]}, "method": {"name": "r²SCAN on a slab", "program": "dft"}, "notes": ["The cut isn't flat, but goes round some atoms.", "The cut breaks 16.3 Ba–O (2.79 to 2.99 Å) bonds per nm², for the two new faces together.", "The slab's two sides differ, so its energy and stress are their means, and any pair of numbers is in the order of the terminations.", "The slab is bare and stoichiometric. A learned potential (PET-OMat) chose its cut.", "The remaining notes are on the crystal's structure and ground state.", "The gap in r²SCAN is typically 20 to 30% too narrow, by our tests."], "caution": "Some of these results are doubtful; see the notes after them.", "values": {"mean_surface_energy_J_per_m2": null, "ionisation_energy_eV": null, "electron_affinity_eV": null}, "structure": {"cell": {"a": 6.94, "c": 3.809}, "sites": [["Ba", "2c", "1/3", "2/3", 0], ["N", "1a", 0, 0, 0], ["H", "3g", 0.3092, 0, 0.5], ["O", "3f", 0.8194, 0, 0], ["O", "3g", 0.4484, 0, 0.5]], "relaxed_in": "r²SCAN", "starting_structure": "a measured one from the Crystallography Open Database", "slab": {"atoms": 96, "thickness_A": 18.9, "surface_cell": {"a": 6.94, "b": 10.3, "gamma": 70.3}}}, "ground_state": {"method": "r²SCAN", "program": "dft", "energy_above_hull_meV_per_atom": 0, "magnetic_order": "none"}, "notes_on_the_results": {"notes": ["Those differ slightly, which adds to the error of any difference between the runs, and can by itself fail a check.", "As cut, the slab has an electric field inside, from a polar cut or from charge that passes between its sides, and it wasn't relaxed. Another termination of this face needn't have one. Such a field tilts a slab's levels, and makes its energy depend on its thickness. So its figures are unreliable, and none is given as a value."], "on_the_method": {"known_error": "None applies, since it gives no value."}}, "run_times": {"this_property": ["The learned potential PET-OMat, first guess at the structure, which DFT may not use (12 atoms): 9 s on 4 vCPUs (AMD EPYC).", "The learned potential PET-OMat, screening and relaxations of candidate slabs, 4 runs (at most 128 atoms): from 2.8 min (1 face) to 10 min (12 faces) on 16 vCPUs (AMD EPYC), summing to 22 min.", "r²SCAN single point, 17 runs: from 11 s (24 atoms, 66 k-points) to 5.2 min (108 atoms, 42 k-points, cell with vacuum) on 16 vCPUs (AMD EPYC), summing to 25 min.", "r²SCAN single point, 8 runs: from 10 s (12 atoms, 90 k-points) to 3.0 min (12 atoms, 1,344 k-points) on 4 vCPUs (AMD EPYC), summing to 7.5 min.", "r²SCAN single point, 2 runs (72 atoms, cell with vacuum): 90 s (9 k-points) and 8.6 min (56 k-points) on 16 vCPUs (AMD EPYC).", "r²SCAN relaxation in a fixed cell, 4 runs (cell with vacuum): from 69 s (120 atoms, 3 k-points, 10 steps) to 3.0 min (144 atoms, 6 k-points, 9 steps) on 16 vCPUs (AMD EPYC), summing to 9.2 min.", "r²SCAN single point with band energies, 2 runs (6 k-points, cell with vacuum): 3.0 min (144 atoms, bands at 17 k-points) and 3.6 min (192 atoms, bands at 10 k-points) on 16 vCPUs (AMD EPYC).", "r²SCAN single point with band energies, 2 runs (12 atoms, bands at 1 k-point): 5 s (45 k-points) and 6 s (54 k-points) on 4 vCPUs (AMD EPYC).", "HSE06 single point with band energies (12 atoms, 45 k-points, bands at 2 k-points): 15 s on 16 vCPUs (AMD EPYC).", "HSE06 single point, 2 runs (2 k-points, cell with vacuum): 67 s (96 atoms) and 2.0 min (120 atoms) on 16 vCPUs (AMD EPYC).", "Together these used 21 vCPU-hours.", "These runs were for 7 cuts of its faces together."]}}